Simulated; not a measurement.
{"formula": "Sc2TaRh3", "space_group": "Cmmm", "property": "optical response and colour of a metal", "method": {"name": "r²SCAN", "program": "our DFT code", "known_error": "In our tests on 21 metals, its reflectance near 633 nm missed the measured one by 4 percentage points in the median, but by 19 to 28 in copper, TiN and AuAl₂, and in an earlier test by 38 in VN."}, "notes": ["The spectrum is that of independent particles, without local fields or spin–orbit coupling. The free electrons' damping isn't calculated, but taken as 0.1 eV. The transitions between bands are smeared by 0.1 eV, and their lifetimes, which would smooth peaks and dips, are left out.", "A reflectance is a flat surface's at normal incidence, and the colour is that of its mirror reflection in daylight. They and ε are means over polarisations. The film is free-standing and has that mean ε, and the sunlight is AM1.5G. The sphere is far smaller than the wavelength, and a value for a range is a mean over photon energy. The dip is the lowest clear local minimum from 390 to 750 nm, and its place is only rough.", "The lowest plasmon is taken as the first energy at which ε₁ rises through zero with an ε₂ under 2, or under 5 if that zero is sharp. The strongest peak of energy loss can lie far higher. Over 8 eV ε₁ often grazes zero, so the plasmon can be many eV wide, and another zero could have counted. Its energy hasn't been tested against measurement."], "values": {"unscreened_plasma_energy_of_free_electrons_eV": 5.1, "least_unscreened_plasma_energy_over_polarisations_eV": 4.28, "polarisation_of_plasmon_and_onset": "along a", "lowest_plasmon_eV": 11.66, "interband_onset_eV": null, "reflectance_percent": {"450 nm": 37, "550 nm": 40, "633 nm": 50, "650 nm": 52}, "permittivity_at_633_nm": {"ε1": -2.1, "ε2": 13}, "dip_in_reflectance": {"wavelength_nm": 480, "reflectance_percent": 36}, "interband_ε2": {"0.5 eV": 67, "0.75 eV": 38, "1 eV": 26, "1.25 eV": 19, "1.5 eV": 17, "2 eV": 12, "3 eV": 12, "5 eV": 14}, "plasmonic_quality_−ε1/ε2_at_633_nm": 0.16, "colour_CIELAB": {"L*": 70, "a*": 8, "b*": 5, "C*": 10}, "sunlight_absorbed_by_an_opaque_piece_percent": 43, "daylight_through_a_10_nm_film_percent": 39, "width_of_hyperbolic_range_eV": 0.0, "absorption_of_a_small_sphere_in_water_um2_per_um3": {"400 to 700 nm": 17, "700 to 1350 nm": 6.6}, "mean_interband_ε2_from_800_to_2500_nm": 30}, "structure": {"cell": {"a": 4.617, "b": 13.945, "c": 3.069}, "sites": [["Sc", "4i", 0, 0.3318, 0], ["Ta", "2a", 0, 0, 0], ["Rh", "2c", 0.5, 0, 0.5], ["Rh", "4j", 0, 0.1573, 0.5]], "relaxed_in": "r²SCAN", "starting_structure": "a calculated one from the Alexandria database"}, "ground_state": {"method": "r²SCAN", "program": "our DFT code", "energy_above_hull_meV_per_atom": 73, "magnetic_order": "none"}, "repeats": [{"of": "a metal's optical spectrum", "report": ["Where the record gives no value, any figure that this repeat has for it isn't a value either.", "Optical spectrum by independent particles, in VASP with r²SCAN, on the structure that r²SCAN relaxed in our DFT code, without local fields or spin–orbit coupling. It takes from our DFT code what the highest bands add to ε₁. The free electrons' damping isn't calculated, but taken as 0.1 eV. VASP smears the transitions by 0.25 eV, against 0.1 in our DFT code, so more of the lowest ones' absorption can show at 0.5 eV.", "The free electrons' plasma energy is 4.88 eV (5.8 along a, 4.7 along b and 4.0 along c). The plasmon is given for light polarised along a, where the crystal conducts best. That polarisation's ε₁ first rises through zero at 2.20 eV, but with an ε₂ of 9.7 that is too damped to count as a plasmon. The lowest zero that is sharp, or has little loss, is the plasmon at 11.73 eV.", "The transitions between bands give a mean ε₂ of 81 at 0.5 eV, 27 at 1 eV, 12 at 2 eV, 11 at 3 eV and 14 at 5 eV. Up to 8 eV, it has a peak of 20 at 4.1 eV. For light polarised along a, their ε₂ is already over 1 at 0.3 eV, the lowest energy that is looked at, so no onset is given. A clear window, in which it stays under 1 just above the plasmon, is looked for only where the plasmon lies under 5 eV.", "At 633 nm (1.96 eV) the mean ε is −1.9 + 13i, so that −ε₁/ε₂ is 0.15, and a flat surface reflects 50%, as a mean over polarisations.", "It reflects 37% at 450 nm, 41% at 550 nm and 52% at 650 nm, with a dip to 36% at 484 nm. In daylight that is a lightness L* of 71, with a* = 7 (red is positive and green negative) and b* = 6 (yellow is positive and blue negative), for a chroma of 9.", "An opaque piece absorbs 43% of sunlight (AM1.5G), and a free film 10 nm thick, with its ε averaged over directions, would pass 38% of daylight.", "A sphere of it in water, far smaller than the wavelength, has a cross-section for absorption, in μm² for each μm³, of 17 from 400 to 700 nm and 6.4 from 700 to 1350 nm, as means over photon energy. Between 0.5 and 5 eV its most prominent peak is at 2.20 eV, where it is 20 and ε is 0.36 + 8.6i for the polarisation that absorbs most. By 5 eV it has risen further, to 39. The sphere's plasmon needs ε₁ near −3.5 and a small ε₂.", "From 800 to 2500 nm the transitions between bands give a mean ε₂ of 33. Within that range their ε₂ is 81 at 0.5 eV, 42 at 0.75 eV, 27 at 1 eV, 22 at 1.25 eV and 18 at 1.5 eV.", "From 4.10 eV to 4.46 eV, ε₁ is negative for one polarisation and positive for another, and that is the widest of several such stretches. But to count as hyperbolic it has to be larger in size than ε₂ in both, and no such range is 0.05 eV wide. Within that stretch it comes nearest at 4.30 eV, where ε is −0.78 + 21i along a, 2.7 + 21i along b and −2.2 + 17i along c.", "These values are from the mean of the spectra on several k-meshes, whose plasma energies are 4.8, 4.9 and 4.9 eV."]}], "notes_on_the_results": {"notes": ["The free electrons' plasma energy is 5.10 eV (6.0 along a, 4.9 along b and 4.3 along c). The plasmon is given for light polarised along a, where the crystal conducts best. That polarisation's ε₁ first rises through zero at 2.20 eV, but with an ε₂ of 9.5 that is too damped to count as a plasmon. The lowest zero that is sharp, or has little loss, is the plasmon at 11.66 eV.", "Up to 8 eV, the mean ε₂ of the transitions between bands has a local peak of 21 at 4.1 eV. For light polarised along a, the ε₂ of the transitions between bands is already over 1 at 0.3 eV, the lowest energy that is looked at, so no onset is given. A clear window, in which it stays under 1 just above the plasmon, is looked for only where the plasmon lies under 5 eV.", "At 633 nm, depending on the polarisation, it reflects 49% along a, 51% along b and 51% along c, a contrast of 3 points by the unrounded values.", "Between 0.5 and 5 eV, a small sphere of it in water absorbs with its most prominent peak at 2.17 eV, where its cross-section for each volume is 20 μm² per μm³ and ε is −0.16 + 8.2i for the polarisation that absorbs most. By 5 eV that cross-section has risen further, to 38. The sphere's plasmon needs ε₁ near −3.5 and a small ε₂.", "From 4.06 eV to 4.50 eV, ε₁ is negative for one polarisation and positive for another, and that is the widest of several such stretches. But to count as hyperbolic it has to be larger in size than ε₂ in both, and no such range is 0.05 eV wide. Within that stretch it comes nearest at 4.23 eV, where ε is −0.03 + 24i along a, 3.4 + 22i along b and −2.7 + 17i along c."]}, "run_times": {"this_property": ["Our DFT code, r²SCAN single point with independent-particle optics (6 atoms, 560 k-points, 140-point k-mesh for the optics, 106 bands, k·p interpolation between the k-points): 67 s on 4 vCPUs (AMD EPYC)."]}}